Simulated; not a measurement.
{"formula": "MgTi2O2(PO4)2", "space_group": "P2_1/c", "property": "doping limits", "method": {"name": "r²SCAN supercells of the charged native defects, at one k-point, corrected for their size, and set against HSE06's band edges", "program": "VASP 6.6.1, with our DFT code for the band edges and the permittivity, and pydefect 0.10.1 for the correction", "known_error": "Where two crystals' limits differed by 0.75 eV or more, the one with the lower value had reached the higher measured carrier density in 26 of 26 p-type pairs, mostly against three oxides, and 36 of 47 n-type ones, and in wide gaps the limits can be too hopeful by 0.7 eV or more."}, "notes": ["The limits are from vacancies of Mg, Ti, P and O; the vacancy of a whole PO₄ ion; interstitial Mg, Ti, P and O; the antisites O on Mg, O on Ti, O on P, Mg on O, Ti on O, Ti on Mg, P on O, P on Mg, P on Ti, Mg on Ti, Mg on P and Ti on P. Of the sites of O, only three were calculated. Net charges are in brackets, with any spin. With its electrons paired, each is taken at its usual charges, or, if it has none, at growing charges of both signs, up to one that is too great for it, and beyond 4 only as far as its ions' full charges lead. Unpaired electrons are tried where one of those states has a level for them. A listed state needn't be the defect's stable one anywhere in the gap, and at a high charge may include carriers that the host traps beside it. No molecular ion was calculated as an interstitial. The supercell has 90 atoms, and its images lie 10.4 Å apart. There, at one mean-value k-point, away from Γ, VASP relaxed 163 defect structures with PBEsol, and then, with r²SCAN, each defect's best at each charge that it held. A relaxation stops, often at its first step in the second functional, once it is predicted to gain under 4 meV more in the first or 8 meV in the second, and that gain is counted. One that runs out of steps may have up to 50 meV left. The size correction (after Kumagai and Oba) uses a static permittivity of 8.9 to 14.2 by axis.", "A limit is the Fermi level at which the first of these native defects costs nothing, and says nothing of whether a dopant dissolves or is shallow.", "Aligned by the mean electrostatic potential, HSE06's valence-band top lies 0.77 eV below r²SCAN's, and its conduction-band bottom 0.62 eV above r²SCAN's, whose gap is 3.67 eV with the supercell's settings. HSE06 can make a gap this wide too narrow, and both limits too hopeful. In our tests the limits were up to 0.7 eV too hopeful in main-group oxides and nitrides, and the gaps fell shortest in salts, while those of titanates and a tantalate were about right. The chemical potentials are bounded by the crystal's competing phases, calculated in our DFT code with r²SCAN at 0 K, and by O₂ at 1000 K and 1 bar, with free energies from CODATA and the NIST-JANAF tables. Any lower form of its own formula is ignored.", "The remaining notes are on the crystal's structure and ground state.", "In a wide-gap oxide of Ti, V, Nb, Ta, Mo or W, the gap in r²SCAN is typically 0 to 15% below the measured edge of absorption, by our tests."], "caution": "Some of these results are doubtful; see the notes after them.", "structure": {"cell": {"a": 7.36, "b": 7.404, "c": 7.323, "beta": 119.47}, "sites": [["Mg", "2a", 0, 0, 0], ["Ti", "4e", 0.2665, 0.2225, 0.793], ["P", "4e", 0.2444, 0.6216, 0.9947], ["O", "4e", 0.0593, 0.7481, 0.4134], ["O", "4e", 0.2139, 0.0034, 0.3136], ["O", "4e", 0.2313, 0.1607, 1.0015], ["O", "4e", 0.2592, 0.5083, 0.1768], ["O", "4e", 0.443, 0.7336, 0.0716]], "relaxed_in": "r²SCAN", "starting_structure": "a calculated one from the Materials Project"}, "values": {"host_band_gap_eV": 5.07, "p_type_limit_above_valence_band_eV": 1.92, "n_type_limit_below_conduction_band_eV": 0.35, "growth_for_these_limits": "the best for each doping", "are_only_lower_bounds": true}, "ground_state": {"method": "r²SCAN", "program": "our DFT code", "energy_above_hull_meV_per_atom": 0, "magnetic_order": "none"}, "notes_on_the_results": {"notes": ["p-type limit: 1.92 eV, counted from the valence-band top into the gap. With the Fermi level there, Ti on Mg (2+) costs nothing. This is in the growth that favours p-type doping most, with chemical potentials, counted from the elements at 0 K, of −5.48 eV for Mg, −7.78 eV for Ti, −5.94 eV for P and −1.10 eV for O, in equilibrium with O₂ gas at 1000 K and 1 bar, solid TiO₂ from the Materials Project and solid Mg₃(PO₄)₂ from the Materials Project.", "In that growth, with the Fermi level at the valence-band top, the formation energies, in the order in which the donors would pin it, are −3.83 eV for Ti on Mg (2+), −3.52 eV for interstitial Mg (2+), −3.24 eV for the O vacancy (2+), −5.81 eV for interstitial Ti (4+), −3.91 eV for interstitial Ti (3+, spin 1/2), −4.61 eV for Mg on O (4+), −5.21 eV for Ti on O (6+), −4.00 eV for interstitial P (5+), −2.39 eV for P on Mg (3+), −2.33 eV for the PO₄ vacancy (3+), −0.76 eV for Ti on Mg (+, spin 1/2), −5.30 eV for P on O (7+), −3.26 eV for Ti on O (5+, spin 1/2), −2.99 eV for P on O (6+, spin 1/2), −1.45 eV for Mg on O (3+, spin 1/2), −2.41 eV for P on O (5+), −1.42 eV for interstitial P (4+, spin 1/2), −1.08 eV for Ti on O (4+), −0.11 eV for interstitial Mg (+, spin 1/2), 0.00 eV for P on Ti (+), 0.27 eV for P on O (4+, spin 1/2), 0.17 eV for P on Ti (2+, spin 1/2), 0.53 eV for Ti on O (3+, spin 1/2), 0.47 eV for Mg on O (2+), 0.98 eV for P on Mg (2+, spin 1/2), 1.09 eV for the PO₄ vacancy (2+, spin 1/2), 2.65 eV for P on O (3+), 3.90 eV for O on Mg (2+), 4.00 eV for Ti on O (2+), 6.33 eV for O on P (3+), 5.11 eV for P on O (2+, spin 1/2), 6.12 eV for O on P (2+, spin 1/2), 4.06 eV for O on Mg (+, spin 1/2), 4.49 eV for Mg on O (+, spin 1/2), 7.34 eV for O on Ti (+, spin 1/2), 7.57 eV for O on P (+) and 8.16 eV for P on O (+). Where a defect costs more at a greater charge, by these energies it never takes that charge with the Fermi level in the gap. Ti on Mg (2+) has 6 O at 1.91 to 2.02 Å, where Mg had 6 O at 2.06 Å.", "n-type limit: 0.35 eV, counted from the conduction-band bottom into the gap. With the Fermi level there, the Mg vacancy (2−) and Mg on Ti (2−) cost nothing. This is in the growth that favours n-type doping most, with chemical potentials, counted from the elements at 0 K, of −3.29 eV for Mg, −3.09 eV for Ti, 0.00 eV for P and −3.44 eV for O, in equilibrium with elemental P and solid TiO₂ from the Materials Project.", "In that growth, with the Fermi level at the conduction-band bottom, the formation energies, in the order in which the acceptors would pin it, are −0.70 eV for the Mg vacancy (2−), −0.70 eV for Mg on Ti (2−), 1.23 eV for Mg on P (3−), 2.07 eV for the Ti vacancy (4−), 0.55 eV for Ti on P (−), 1.24 eV for interstitial O (2−), 3.89 eV for the P vacancy (5−), 7.11 eV for O on P (5−), 5.73 eV for the P vacancy (4−, spin 1/2), 4.48 eV for the Ti vacancy (3−, spin 1/2), 6.65 eV for O on Ti (4−), 1.94 eV for P on O (−), 7.90 eV for O on P (4−, spin 1/2), 4.14 eV for Mg on P (2−, spin 1/2), 2.19 eV for Mg on Ti (−, spin 1/2), 7.76 eV for O on Ti (3−, spin 1/2), 5.25 eV for O on Mg (2−), 10.71 eV for O on P (3−), 3.77 eV for the Mg vacancy (−, spin 1/2), 3.88 eV for interstitial O (−, spin 1/2), 9.96 eV for O on Ti (2−), 6.22 eV for O on Mg (−, spin 1/2), 12.51 eV for O on P (2−, spin 1/2), 12.04 eV for O on Ti (−, spin 1/2) and 15.16 eV for O on P (−). For O on Mg (4−) there is only a rough estimate from PBEsol, by which it would pin the Fermi level later. Around the Mg vacancy (2−), its 6 nearest O (at first 2.06 Å away) move about 0.1 Å outwards.", "O on Mg (4+), O on Mg (3+), O on Ti (2+) and O on P (4+) are left out, since each doesn't hold that charge here, and takes electrons from the valence band or from distant atoms. O on Mg (3−), O on Ti (6−), O on Ti (5−), O on P (7−), O on P (6−), Mg on O (2−), Mg on O (−), Ti on O (2−), Ti on O (−), P on O (3−) and P on O (2−) are left out, since each doesn't hold that charge here, and gives electrons to the conduction band or to distant atoms. Whether a defect holds a charge was tested only in PBEsol or r²SCAN, so a state that is left out might be held with the Fermi level between r²SCAN's band edge and HSE06's. The n-type limit lies beyond r²SCAN's own band edge, so such a state could pin the Fermi level sooner. A hole or an electron in a wide orbital that is made of a band's own states is taken to move with that band's edge from r²SCAN to HSE06. The formation energies above include that change, which is 0.62 eV for Mg on O (+, spin 1/2), 0.77 eV for P on Ti (2+, spin 1/2) and 0.77 eV for the Mg vacancy (−, spin 1/2).", "A self-trapped electron in the perfect crystal, which isn't counted here, costs nothing with the Fermi level 0.78 eV below the conduction-band bottom, so by this method it pins the Fermi level there first."]}, "run_times": {"this_property": ["Our DFT code, r²SCAN single point (30 atoms, 36 k-points): 15 s on 4 vCPUs (AMD EPYC).", "Our DFT code, HSE06 single point with band energies (30 atoms, 20 k-points, bands at 3 k-points): 1.8 min on 16 vCPUs (AMD EPYC).", "Our DFT code, r²SCAN single point with band energies (30 atoms, 64 k-points, bands at 4 k-points): 7 s on 16 vCPUs (AMD EPYC).", "Our DFT code, r²SCAN DFPT Γ-point phonons, permittivity and Born charges with their ground state (30 atoms, 36 k-points, further k-points of its own for the field's response): 82 s on 16 vCPUs (AMD EPYC).", "pydefect, finite-size charge corrections, 226 runs: 1 to 4 s each on 4 vCPUs, summing to 8.1 min.", "Its runs, timed or not, include those on the perfect crystal, and any on an element, but not those behind its hull of competing phases."]}}